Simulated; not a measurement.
{"formula": "Ag2PdBr4", "space_group": "Cmce", "property": "spin–orbit splittings at the band edges", "method": {"name": "r²SCAN with spin–orbit coupling", "program": "dft", "known_error": "In our tests on 11 semiconductors with no atom heavier than tellurium, r²SCAN's split-off energies were typically 5% under the measured ones (in Carrier and Wei, arXiv:cond-mat/0403409), while its gaps are usually too narrow, and its spin splittings have had only one test against measurement (Sakano et al., arXiv:1205.3005)."}, "notes": ["The bands, and so the gap, were made self-consistent with spin–orbit coupling, with no atom moved.", "The crystal has an inversion, which with time reversal keeps every level twofold, so no band's spins are split.", "Coordinates of k are in the reciprocal axes of the conventional cell.", "The remaining notes are on the crystal's structure and ground state.", "r²SCAN+rVV10 puts Cu's and Ag's filled d levels too high, so such a compound's gap is typically 1 to 2 eV too narrow, and can close."], "structure": {"cell": {"a": 10.715, "b": 8.251, "c": 8.186}, "sites": [["Ag", "8e", 0.25, 0.232, 0.25], ["Pd", "4a", 0, 0, 0], ["Br", "8d", 0.2298, 0, 0], ["Br", "8f", 0, 0.2013, 0.7783]], "relaxed_in": "r²SCAN+rVV10", "starting_structure": "a calculated one from the Open Quantum Materials Database"}, "values": {"r²SCAN_gap_without_the_coupling_eV": 0.71, "r²SCAN_gap_with_the_coupling_eV": 0.7, "valence_top_at": "Γ", "conduction_bottom_at": "near k = (0, 0.56, 0)", "valence_spin_splitting_meV": 0, "valence_spin_splitting_coefficient_α_eV_Å": 0, "conduction_spin_splitting_meV": 0, "conduction_spin_splitting_coefficient_α_eV_Å": 0}, "ground_state": {"method": "r²SCAN+rVV10", "program": "dft", "energy_above_hull_meV_per_atom": 15, "magnetic_order": "none"}, "notes_on_the_results": {"notes": ["Without the coupling, neither edge is a threefold level that lies clear of the other bands, so no split-off energy is given."]}, "run_times": {"this_property": ["r²SCAN single point, 2 runs (14 atoms): 13 s (32 k-points) and 29 s (128 k-points) on 4 vCPUs (Intel Xeon).", "r²SCAN single point with band energies, 2 runs (14 atoms, 60 k-points): 15 s (bands at 77 k-points) and 16 s (bands at 42 k-points) on 16 vCPUs (Intel Xeon).", "r²SCAN single point with band energies (14 atoms, 60 k-points, bands at 10 k-points): 29 s on 4 vCPUs (Intel Xeon).", "r²SCAN+SOC single point with band energies (14 atoms, 48 k-points, with a search for the band edges over many further k-points): 27 s on 16 vCPUs (Intel Xeon).", "Together these used 20 vCPU-minutes."]}}